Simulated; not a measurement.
{"formula": "Cs2Hg3I8", "space_group": "Cm", "property": "formation and cohesive energy", "units": {"formation energy": "eV per atom", "cohesive energy": "eV per atom"}, "notes": ["These energies are for 0 K, without zero-point motion, and without spin–orbit coupling unless their method names it.", "The starting structure is a calculated one from the Materials Project, with 13 atoms in the primitive cell.", "A method without structure_from relaxed the crystal itself. Its time sums all of its runs on this crystal, with any search of magnetic orders. A method with structure_from starts from that ground state, whose runs its time leaves out, and so does one with relaxed_again_from, which then relaxes the crystal by its own method. Runs on elements and free atoms, which many crystals share, are mostly left out too. Machines differ, so like runs' times can differ severalfold. K-points are counted before symmetry."], "caution": "Some of these results are doubtful; see the notes after them.", "calculated": {"the local density approximation": [{"method": "LDA", "program": "our DFT code", "notes": ["Its PAW files were made for PBE, and in tests two programs' LDA formation energies typically differed by 0.01 eV per atom, and by 0.02 in oxides."], "values": {"formation energy": -0.684}, "vCPU_hours": 0.19, "longest_run": "Our DFT code, LDA relaxation (13 atoms, 15 k-points, 7 steps): 42 s on 4 vCPUs (AMD EPYC)"}], "GGAs": [{"method": "AM05", "program": "VASP 6.6.1", "caution": "Some of these results are doubtful; see the notes after them.", "values": {"formation energy": -0.717}}, {"method": "BLYP", "program": "our DFT code", "caution": "Some of these results are doubtful; see the notes after them.", "values": {"formation energy": -0.69}, "vCPU_hours": 0.43, "longest_run": "Our DFT code, BLYP relaxation (13 atoms, 15 k-points, 12 steps): 67 s on 4 vCPUs (AMD EPYC)"}, {"method": "PBE", "program": "VASP 6.6.1", "caution": "Some of these results are doubtful; see the notes after them.", "values": {"formation energy": -0.729}, "notes_on_the_results": {"notes": ["Its formation energy is from bcc Cs (space group Im-3m), simple cubic Hg (space group Pm-3m, not its usual form) and solid I₂ (space group Cmce)."]}}, {"method": "PBE", "program": "our DFT code", "caution": "Some of these results are doubtful; see the notes after them.", "values": {"formation energy": -0.73}, "vCPU_hours": 0.31, "longest_run": "Our DFT code, PBE relaxation (13 atoms, 15 k-points, 6 steps): 52 s on 4 vCPUs (AMD EPYC)"}, {"method": "PBEsol", "program": "our DFT code", "values": {"formation energy": -0.7}, "vCPU_hours": 0.22, "longest_run": "Our DFT code, PBEsol relaxation (13 atoms, 15 k-points, 7 steps): 46 s on 4 vCPUs (AMD EPYC)"}, {"method": "PBEsol", "program": "VASP 6.6.1", "values": {"formation energy": -0.697}}, {"method": "revPBE", "program": "our DFT code", "caution": "Some of these results are doubtful; see the notes after them.", "values": {"formation energy": -0.711}, "vCPU_hours": 0.31, "longest_run": "Our DFT code, revPBE relaxation (13 atoms, 15 k-points, 11 steps): 93 s on 4 vCPUs (AMD EPYC)"}, {"method": "RPBE", "program": "our DFT code", "caution": "Some of these results are doubtful; see the notes after them.", "values": {"formation energy": -0.703}, "vCPU_hours": 0.33, "longest_run": "Our DFT code, RPBE relaxation (13 atoms, 15 k-points, 12 steps): 68 s on 4 vCPUs (AMD EPYC)"}], "GGAs with dispersion forces": [{"method": "BEEF-vdW", "program": "VASP 6.6.1", "values": {"formation energy": -0.696}, "notes_on_the_results": {"notes": ["Its formation energy is from bcc Cs (space group Im-3m), fcc Hg (space group Fm-3m, not its usual form; BEEF-vdW hardly binds mercury, so this is a much expanded insulator, and not the metal) and solid I₂ (space group Cmce)."]}}, {"method": "optB86b-vdW", "program": "VASP 6.6.1", "values": {"formation energy": -0.69}}, {"method": "optB88-vdW", "program": "VASP 6.6.1", "values": {"formation energy": -0.698}}, {"method": "PBE+D3", "program": "our DFT code", "values": {"formation energy": -0.693}, "vCPU_hours": 0.24, "longest_run": "Our DFT code, PBE+D3 relaxation (13 atoms, 15 k-points, 7 steps): 46 s on 4 vCPUs (AMD EPYC)"}, {"method": "rev-vdW-DF2", "program": "VASP 6.6.1", "values": {"formation energy": -0.686}}, {"method": "revPBE+D3", "program": "our DFT code", "caution": "Some of these results are doubtful; see the notes after them.", "values": {"formation energy": -0.674}, "vCPU_hours": 0.21, "longest_run": "Our DFT code, revPBE+D3 relaxation (13 atoms, 15 k-points, 8 steps): 34 s on 4 vCPUs (AMD EPYC)"}, {"method": "rVV10", "program": "VASP 6.6.1", "values": {"formation energy": -0.665}}, {"method": "vdW-DF-cx", "program": "VASP 6.6.1", "values": {"formation energy": -0.685}}, {"method": "vdW-DF2", "program": "VASP 6.6.1", "values": {"formation energy": -0.655}}, {"method": "vdW-DF3-opt2", "program": "VASP 6.6.1", "values": {"formation energy": -0.68}}], "meta-GGAs": [{"method": "LAK", "program": "VASP 6.6.1", "values": {"formation energy": -0.723}}, {"method": "MS2", "program": "VASP 6.6.1", "values": {"formation energy": -0.737}}, {"method": "revTPSS", "program": "VASP 6.6.1", "notes": ["In our tests this functional took one or more elements, which it isn't run on, to energies that seem too low by over 0.1 eV per atom. A compound could do the same."], "caution": "Some of these results are doubtful; see the notes after them.", "values": {"formation energy": -0.738}}, {"method": "r²SCAN", "program": "our DFT code", "values": {"formation energy": -0.83, "cohesive energy": 1.81}, "vCPU_hours": 0.41, "longest_run": "Our DFT code, r²SCAN single point (13 atoms, 15 k-points, spin-polarised): 56 s on 4 vCPUs (Intel Xeon)"}, {"method": "r²SCAN", "program": "VASP 6.6.1", "values": {"formation energy": -0.829, "cohesive energy": 1.81}}, {"method": "r²SCAN", "program": "ABINIT 10.8.3", "values": {"formation energy": -0.826}}, {"method": "r²SCAN+D3", "program": "our DFT code", "values": {"formation energy": -0.812}, "vCPU_hours": 0.61, "longest_run": "Our DFT code, r²SCAN+D3 relaxation (13 atoms, 15 k-points, 7 steps): 86 s on 16 vCPUs (Intel Xeon)"}, {"method": "r²SCAN+D4", "program": "our DFT code", "values": {"formation energy": -0.814}, "vCPU_hours": 0.31, "longest_run": "Our DFT code, r²SCAN+D4 single point (13 atoms, 15 k-points, spin-polarised): 39 s on 4 vCPUs (AMD EPYC)"}, {"method": "r²SCAN+rVV10", "program": "our DFT code", "values": {"formation energy": -0.801, "cohesive energy": 1.99}, "vCPU_hours": 0.5, "longest_run": "Our DFT code, r²SCAN+rVV10 single point (13 atoms, 15 k-points, spin-polarised): 57 s on 4 vCPUs (Intel Xeon)"}, {"method": "r²SCAN-L", "program": "VASP 6.6.1", "notes": ["In our tests this functional took one or more elements, which it isn't run on, to energies that seem too low by over 0.1 eV per atom. A compound could do the same."], "values": {"formation energy": -0.775}}, {"method": "SCAN", "program": "VASP 6.6.1", "values": {"formation energy": -0.77}}, {"method": "r²SCAN+rVV10, corrected for spin–orbit coupling", "program": "our DFT code", "structure_from": "r²SCAN+rVV10", "spin_orbit_shift_from": {"formation energy": "r²SCAN+rVV10+SOC in our DFT code"}, "values": {"formation energy": -0.797}, "vCPU_hours": 0.34, "longest_run": "Our DFT code, r²SCAN+rVV10+SOC single point with band energies (13 atoms, 12 k-points, with a search for the band edges over many further k-points): 39 s on 16 vCPUs (AMD EPYC)"}, {"method": "r²SCAN, corrected for spin–orbit coupling", "program": "our DFT code", "structure_from": "r²SCAN", "spin_orbit_shift_from": {"formation energy": "r²SCAN+SOC in our DFT code"}, "values": {"formation energy": -0.828}, "vCPU_hours": 0.68, "longest_run": "Our DFT code, r²SCAN+SOC single point with band energies (13 atoms, 12 k-points, with a search for the band edges over many further k-points): 1.7 min on 16 vCPUs (Intel Xeon)"}], "hybrid functionals": [{"method": "B3LYP", "program": "our DFT code", "caution": "Some of these results are doubtful; see the notes after them.", "values": {"formation energy": -0.813}, "vCPU_hours": 2.5, "longest_run": "Our DFT code, B3LYP relaxation (13 atoms, 10 k-points, 9 steps): 5.8 min on 16 vCPUs (Intel Xeon)"}, {"method": "HSE06", "program": "our DFT code", "caution": "Some of these results are doubtful; see the notes after them.", "values": {"formation energy": -0.847}, "vCPU_hours": 1.5, "longest_run": "Our DFT code, HSE06 relaxation (13 atoms, 10 k-points, 7 steps): 1.9 min on 16 vCPUs (Intel Xeon)"}, {"method": "HSE06", "program": "VASP 6.6.1", "caution": "Some of these results are doubtful; see the notes after them.", "values": {"formation energy": -0.85}}, {"method": "HSE06+D3", "program": "our DFT code", "caution": "Some of these results are doubtful; see the notes after them.", "values": {"formation energy": -0.809}, "vCPU_hours": 1.3, "longest_run": "Our DFT code, HSE06+D3 relaxation (13 atoms, 10 k-points, 6 steps): 92 s on 16 vCPUs (AMD EPYC)"}, {"method": "HSEsol", "program": "our DFT code", "values": {"formation energy": -0.824}, "vCPU_hours": 5.5, "longest_run": "Our DFT code, HSEsol relaxation (13 atoms, 10 k-points, 7 steps): 13 min on 16 vCPUs (AMD EPYC)"}, {"method": "PBE0", "program": "our DFT code", "caution": "Some of these results are doubtful; see the notes after them.", "values": {"formation energy": -0.858}, "vCPU_hours": 1.4, "longest_run": "Our DFT code, PBE0 relaxation (13 atoms, 10 k-points, 7 steps): 2.0 min on 16 vCPUs (Intel Xeon)"}, {"method": "r²SCAN0", "program": "our DFT code", "values": {"formation energy": -0.914}, "vCPU_hours": 1.5, "longest_run": "Our DFT code, r²SCAN0 relaxation (13 atoms, 10 k-points, 7 steps): 1.8 min on 16 vCPUs (AMD EPYC)"}, {"method": "r²SCANh", "program": "our DFT code", "values": {"formation energy": -0.865}, "vCPU_hours": 1.1, "longest_run": "Our DFT code, r²SCANh relaxation (13 atoms, 10 k-points, 6 steps): 63 s on 16 vCPUs (AMD EPYC)"}, {"method": "HSE06, corrected for spin–orbit coupling", "program": "our DFT code", "structure_from": "HSE06", "spin_orbit_shift_from": {"formation energy": "r²SCAN+SOC in our DFT code"}, "caution": "Some of these results are doubtful; see the notes after them.", "values": {"formation energy": -0.844}, "vCPU_hours": 2.7, "longest_run": "Our DFT code, HSE06+SOC single point with band energies (13 atoms, 6 k-points, bands at 1 k-point): 3.8 min on 32 vCPUs (Intel Xeon)"}]}, "without_a_value": [{"methods": ["OFR2 in VASP"], "why": "Our set-up doesn't run it."}], "notes_on_the_results": {"notes_on_several_methods": [{"methods": ["AM05", "BLYP", "PBE", "revPBE", "RPBE", "revPBE+D3", "revTPSS", "B3LYP", "HSE06", "HSE06+D3", "PBE0", "HSE06, corrected for spin–orbit coupling"], "note": "Its relaxation moved far from the starting structure, so its bonding may differ from the real crystal's."}, {"methods": ["RPBE", "vdW-DF2", "LAK", "r²SCAN-L"], "note": "Its formation energy is from bcc Cs (space group Im-3m), fcc Hg (space group Fm-3m, not its usual form) and solid I₂ (space group Cmce)."}]}}